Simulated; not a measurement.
{"formula": "CaF2", "space_group": "Fm-3m", "property": "the electronic and static permittivities, Born charges and optical vibrations at Γ", "method": {"name": "the dielectric response, starting from the crystal as relaxed in revPBE+D3", "program": "our DFT code", "run_in": "revPBE+D3", "as_run": ["Our DFT code calculated the response to a field and the vibrations at Γ by perturbation theory in revPBE+D3, for the relaxed crystal."], "by_quantity": ["birefringence: revPBE+D3, of the electrons alone, at long wavelengths; in size", "refractive index: revPBE+D3, of the electrons alone, at long wavelengths"], "in_general": "Perturbation theory gives the electronic permittivity and, except in most magnets, the Born charges. Where it can't take the ground state's functional, another stands in. Harmonic vibrations give the ions' part. Against measurements, r²SCAN's electronic permittivity was typically 5% off (HSE06's 2%), at worst 31% high or 66% low, and the top frequency 3%. Across 120 crystals, r²SCAN's static permittivity was typically 4% off below 20, and 21% above. Our DFT code gives the electrons' response and force constants. A repeat uses VASP. Our own scripts take slopes where runs give only forces or Berry phases, impose symmetry and sum rules, find the modes, and apply Gonze and Lee's formulas."}, "notes": ["Our DFT code calculated the response to a field and the vibrations at Γ by perturbation theory in revPBE+D3, for the relaxed crystal."], "values": {"electronic_permittivity": 2.25, "static_permittivity": 8.5, "refractive_index": 1.499, "birefringence": 0, "lowest_optical_vibration_at_Γ_in_cm⁻¹": 233, "highest_vibration_at_Γ_without_the_longitudinal_shift_in_cm⁻¹": 312, "highest_vibration_at_Γ_with_the_longitudinal_shift_in_cm⁻¹": 454}, "structure": {"cell": {"a": 5.505}, "sites": [["Ca", "4a", 0, 0, 0], ["F", "8c", 0.25, 0.25, 0.25]], "relaxed_in": "revPBE+D3", "starting_structure": "a measured one from the Crystallography Open Database"}, "notes_on_the_results": {"notes": ["Electronic permittivity ε∞, with the ions held: 2.25. Well below the gap and above the vibrations, the mean gives a refractive index of 1.499.", "Born charges in e, as means over directions: Ca +2.37, F −1.19.", "Static permittivity, with the ions free and the cell held: 8.52. The ions' part comes from the vibration at 233 cm⁻¹, whose kinetic energy is 51% F and 49% Ca.", "Optical vibrations at Γ, without the longitudinal shift, in cm⁻¹: 233* (×3), 312 (×3). Those marked * are infrared-active. The lowest one's kinetic energy is 51% F and 49% Ca, and the highest one's 100% F. With the field that a long polar wave brings, the highest frequency in any direction is 454 cm⁻¹, and that vibration's kinetic energy is 51% F and 49% Ca."]}, "run_times": {"this_calculation": ["Our DFT code, revPBE+D3 DFPT Γ-point phonons, permittivity and Born charges with their ground state (3 atoms, 6×6×6 k-mesh): 8 s on 4 vCPUs (Intel Xeon)."]}}